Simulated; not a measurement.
{"formula": "Mg2CrN3", "space_group": "Cmc2_1", "property": "pair of antisites", "of": {"defect": "Cr and Mg on each other's sites", "charge": 0}, "method": {"name": "r²SCAN supercell, relaxed in a fixed cell", "program": "dft", "known_error": "It wasn't checked against measurement; in our tests larger cells changed it by up to 0.52 eV, and may change it by more where the two atoms aren't neighbours or leave their sites."}, "notes": ["Two nearby atoms of unlike elements, from among Cr and Mg, were exchanged in a ferromagnetic supercell of 72 atoms that repeats every 10.0 Å, and all atoms were relaxed in the fixed cell.", "Only the neutral defect was calculated, though in a crystal with a gap a charged one may cost less.", "The remaining notes are on the crystal's structure and ground state.", "r²SCAN can choose the wrong magnetic order, or give one to a crystal that really has none."], "caution": "The crystal's structure or ground state is in some doubt; see the notes after the results.", "structure": {"cell": {"a": 9.978, "b": 5.821, "c": 4.83}, "sites": [["Mg", "8b", 0.1625, 0.17, 0], ["Cr", "4a", 0, 0.3279, 0.4841], ["N", "4a", 0, 0.3716, 0.1079], ["N", "8b", 0.1492, 0.1844, 0.555]], "relaxed_in": "r²SCAN", "starting_structure": "a calculated one from the Materials Project"}, "values": {"energy_to_exchange_two_nearby_atoms_eV": 1.4}, "ground_state": {"method": "r²SCAN", "program": "dft", "energy_above_hull_meV_per_atom": 26, "magnetic_order": "ferromagnetic"}, "notes_on_the_results": {"notes": ["The cheapest pair is Cr–Mg (3.37 Å), whose exchange takes 1.40 eV.", "The mean distance to the atoms that were nearest to each site goes from 1.79 to 2.03 Å with Mg on Cr's site (4 N) and from 2.10 to 1.86 Å with Cr on Mg's site (4 N, which end at 1.74 to 1.91 Å). The distances that shorten by 0.4 Å or more, to under 3.6 Å, are 1 Mg–N from 2.69 to 2.22 Å, 1 N–N from 3.53 to 2.98 Å and 1 N–N from 3.54 to 3.11 Å.", "The exchanged atoms' moments: Cr +1.3 μB, against +0.9 on its own site. Each is counted in a sphere whose size follows the atom's shortest bond, so part of a change can come from that. The crystal's gap in r²SCAN is 0.26 eV, and the swap leaves 1.0 electrons in it, about 0.1 eV above the valence band.", "A learned potential (PET-OMat) gave DFT its first guesses, and found no other low minimum by pushing the atoms around this pair, leaving aside any in which it goes back. Also relaxed: Cr–Mg (3.32 Å), 0.05 eV higher; Cr–Mg (3.11 Å), 0.32 eV higher; Cr–Mg (2.99 Å), 0.81 eV higher; Cr–Mg (3.34 Å), 0.82 eV higher.", "The remaining notes are on the crystal's structure and ground state.", "Calculated moments can open a gap as narrow as this crystal's in one that is really a metal, as r²SCAN's do in TaSe₂, though a real gap may also be wider."]}, "run_times": {"this_property": ["The learned potential PET-OMat, relaxations of a supercell with an antisite pair (72 atoms, 5 defect positions): 45 s on 16 vCPUs (AMD EPYC).", "r²SCAN relaxation in a fixed cell, 6 runs (72 atoms, 16 k-points, spin-polarised): from 57 s (6 steps) to 2.6 min (9 steps) on 16 vCPUs, summing to 8.4 min.", "r²SCAN single point, 12 runs (spin-polarised): from 13 s (12 atoms, 288 k-points) to 1.7 min (72 atoms, 48 k-points) on 16 vCPUs, summing to 9.2 min.", "r²SCAN single point (12 atoms, 96 k-points, spin-polarised): 11 s on 4 vCPUs (AMD EPYC).", "Together these used 4.9 vCPU-hours.", "Its runs, timed or not, include those on the perfect crystal."]}}